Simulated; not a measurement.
{"title": "Re dissolved in ZrC", "series": ["Guests in ZrC, between the sites", "Guests in ZrC, on the Zr site", "Re in conducting carbides, between the sites", "Re in conducting carbides, on a metal's site"], "method": "Plane-wave PAW DFT in our DFT code, in a neutral periodic cell of the ideal crystal, of fixed size, at 0 K, with no zero-point energy or spin–orbit coupling. The learned potentials PET-MAD-S 1.6 and PET-OMat-S 1.0 proposed starting structures, and give none of the values. r²SCAN relaxed them with quicker settings: a 2×2×2 k-mesh, a smearing of 0.2 eV, coarser grids, larger cores for a host's late metals, and plane waves that fade out around 390 eV. r²SCAN's energies are single points at those structures, on a 5×5×5 mesh (interpolated from a coarser one) with that cutoff at 450 eV and a search for lower electronic and magnetic states, and are extrapolated from a smearing of 0.1 eV to none. PBEsol, RPBE and optB86b-vdW gave single points on the coarse mesh, with spin only where r²SCAN has moments and with those structures stretched to each one's own lattice, and take r²SCAN's correction for the mesh.", "definitions": "A solution energy is that of putting one guest atom in the crystal, and is positive where that costs energy. The guest comes from hexagonal close-packed Re. A removed host atom goes to a reservoir at either of two limits. Each is where the host meets that pure element (hexagonal close-packed Zr; diamond) or, if that comes first, where the other element's vacancies cost nothing. Each method has its own limits, which are named as in r²SCAN. These are outer bounds, which ignore antisites, the host's other compounds and any that the guest would form. A relaxation volume is by how much the defect would swell a free crystal, from the cell's pressure. The strain energy is roughly what that swelling would take off the solution energy, and hasn't been taken off. A route's highest saddle includes the making of any vacancy, and so is its activation energy in equilibrium, along its easiest direction. Routes and sites that aren't listed aren't compared, and may be lower.", "known_errors": "These solution energies haven't been checked against measurements. Interstitials' barriers in compounds haven't been checked against measurements. In compounds, activation energies were on average 51% off the measured ones, and 9 of 10 were too high. That misses our mark for the values. In tests, a final mesh 1.6 times as dense moved 9 solution energies by 0.03 eV on average (0.9% of their size, and 0.06 eV at most). Cells of twice the size moved 15 solution energies by 0.05 eV on average (1.4% of their size, and 0.19 eV at most). VASP in our DFT code's place moved 9 solution energies by 0.01 eV on average (0.3% of their size, and 0.03 eV at most).", "doubts": ["Some of these results are doubtful; see the notes after them."], "host": {"name": "ZrC", "structure": "rock salt", "space_group": "Fm-3m (225)", "r²SCAN lattice constants, Å": [4.712, 4.712, 4.712], "r²SCAN bulk modulus, GPa": 230, "supercell": "128 sites, at least 13.33 Å from their images", "formation energy, eV per atom": {"r²SCAN": -1.06, "PBEsol": -0.93, "RPBE": -0.92, "optB86b-vdW": -0.99}, "r²SCAN mean Bader charges, e": {"Zr": 2.0, "C": -2.0}, "r²SCAN chemical potentials, in eV from the pure elements'": {"Zr-rich (where C vacancies cost nothing)": {"Zr": -0.98, "C": -1.14}, "C-rich": {"Zr": -2.13, "C": 0.0}}}, "sites": {"on the Zr site": {"solution energy, eV": {"against pure Zr": {"r²SCAN": 3.23, "PBEsol": 2.94, "RPBE": 2.96, "optB86b-vdW": 3.05}, "Zr-rich (where C vacancies cost nothing)": {"r²SCAN": 2.25, "PBEsol": 2.04, "RPBE": 2.0, "optB86b-vdW": 2.26}, "C-rich": {"r²SCAN": 1.1, "PBEsol": 1.07, "RPBE": 1.12, "optB86b-vdW": 1.07}}, "agreement": "r²SCAN, PBEsol, RPBE and optB86b-vdW put its value against pure Zr from 2.94 to 3.23 eV, a spread of 9% of r²SCAN's value.", "in r²SCAN": {"guest's nearest atoms' distances, Å": {"C": [2.1, 2.11, 2.11, 2.42, 2.42, 2.42]}, "guest's Bader charge, e": 1.34, "guest's Bader volume, Å³": 13.8, "guest's moment, μB": 0.0, "relaxation volume, Å³": -7.6, "those distances in the perfect crystal, Å": {"C": [2.36, 2.36, 2.36, 2.36, 2.36, 2.36]}, "guest's distance from the site, Å": 0.18, "largest move of a host atom, Å": 0.15, "strain energy of the fixed cell, eV": 0.03, "atoms around the guest (x y z from it, Å)": "C -0.09 -0.09 2.10; C -0.09 2.10 -0.09; C 2.10 -0.09 -0.09; C -2.41 -0.10 -0.10; C -0.10 -2.41 -0.10; C -0.10 -0.10 -2.41; Zr -0.10 2.26 2.26; Zr 2.26 -0.10 2.26; Zr 2.26 2.26 -0.10; Zr -2.47 -0.10 2.23; Zr -2.47 2.23 -0.10; Zr -0.10 -2.47 2.23; Zr -0.10 2.23 -2.47; Zr 2.23 -2.47 -0.10; Zr 2.23 -0.10 -2.47; Zr -2.44 -2.44 -0.11; Zr -2.44 -0.10 -2.44; Zr -0.10 -2.44 -2.44"}}, "added, as an interstitial": {"solution energy, eV": {"r²SCAN": 8.63, "PBEsol": 9.06, "RPBE": 8.48, "optB86b-vdW": 8.98}, "agreement": "r²SCAN, PBEsol, RPBE and optB86b-vdW put it from 8.48 to 9.06 eV, a spread of 7% of r²SCAN's value.", "in r²SCAN": {"form": "The guest lies off the sites, 2.03 Å from the nearest.", "guest's nearest atoms' distances, Å": {"C": [1.96, 1.96, 1.96, 1.96], "Zr": [2.51, 2.51, 2.51, 2.51]}, "guest's Bader charge, e": 0.79, "guest's Bader volume, Å³": 12.2, "guest's moment, μB": 0.0, "relaxation volume, Å³": 28.6, "atoms around the guest (x y z from it, Å)": "C -1.14 1.13 1.13; C 1.13 -1.14 1.13; C 1.13 1.13 -1.14; C -1.13 -1.13 -1.13; Zr 1.45 1.45 1.45; Zr 1.44 -1.46 -1.46; Zr -1.46 1.44 -1.46; Zr -1.46 -1.46 1.44", "strain energy of the fixed cell, eV": 0.35}}}, "compared": {"Zr-rich (where C vacancies cost nothing)": {"lowest of these sites": {"r²SCAN": "Zr site", "PBEsol": "Zr site", "RPBE": "Zr site", "optB86b-vdW": "Zr site"}, "each route's highest saddle over the guest on its lowest site, eV": {"as an interstitial": {"r²SCAN": 6.95, "PBEsol": 7.28, "RPBE": 6.92, "optB86b-vdW": 7.03}, "by Zr vacancies": {"r²SCAN": 11.26, "PBEsol": 11.33, "RPBE": 10.21, "optB86b-vdW": 11.64}}, "lowest of these routes": {"r²SCAN": "as an interstitial", "PBEsol": "as an interstitial", "RPBE": "as an interstitial", "optB86b-vdW": "as an interstitial"}}, "C-rich": {"lowest of these sites": {"r²SCAN": "Zr site", "PBEsol": "Zr site", "RPBE": "Zr site", "optB86b-vdW": "Zr site"}, "each route's highest saddle over the guest on its lowest site, eV": {"as an interstitial": {"r²SCAN": 8.09, "PBEsol": 8.25, "RPBE": 7.79, "optB86b-vdW": 8.22}, "by Zr vacancies": {"r²SCAN": 10.11, "PBEsol": 10.36, "RPBE": 9.34, "optB86b-vdW": 10.45}}, "lowest of these routes": {"r²SCAN": "as an interstitial", "PBEsol": "as an interstitial", "RPBE": "as an interstitial", "optB86b-vdW": "as an interstitial"}}}, "notes_on_the_results": {"doubts": ["The route by Zr vacancies has doubts, which its own record lists."]}, "run_times": ["r²SCAN relaxation of the perfect supercell, in our DFT code (128 atoms): 56 s on 16 vCPUs (AMD EPYC).", "r²SCAN single points at the full cutoff, on the fine mesh with a search for lower electronic states, and on the coarse mesh, in our DFT code (128 atoms): 455 s on 16 vCPUs (AMD EPYC).", "single points in PBEsol, RPBE, optB86b-vdW, in our DFT code (128 atoms): 121 s on 8 vCPUs (AMD EPYC).", "relaxations of a reference crystal or molecule in each functional, in our DFT code, 8 runs (2 to 8 atoms): 5 to 15 s each on 8 vCPUs (AMD EPYC).", "a search for single sites' forms with the learned potential PET-OMat-S 1.0, which only proposes structures (128 atoms): 58 s on 4 vCPUs (Intel Xeon).", "r²SCAN relaxations of one site, in our DFT code (128 atoms): 349 s on 8 vCPUs (AMD EPYC 9755).", "r²SCAN single points at the full cutoff, on the fine mesh with a search for lower electronic states, and on the coarse mesh, in our DFT code, 4 runs (128 to 129 atoms): 30 to 37 s each on one H100.", "single points in PBEsol, RPBE, optB86b-vdW, in our DFT code, 2 runs (128 to 129 atoms): 12 to 20 s each on one H100.", "a search for forms and paths with the learned potential PET-OMat-S 1.0, which only proposes structures (129 atoms): 3,162 s on 8 vCPUs (AMD EPYC).", "a stretch of the search for the lowest path, which is many r²SCAN relaxations and elastic bands, in our DFT code (129 atoms): 129 s on one H100."]}